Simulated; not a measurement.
{"formula": "Ag2ZnSnTe4", "space_group": "I-4", "property": "point defect", "of": {"defect": "Te vacancy"}, "method": {"name": "HSE06 supercell at one k-point, with the atoms held where r²SCAN+rVV10 left them after a search in PBEsol, and corrected for its size", "program": "VASP 6.6.1, with our DFT code for the band gap and the permittivities, and pydefect 0.10.1 for the correction", "known_error": "Seven anion vacancies' levels were 0.5 eV from measured ones on average."}, "notes": ["Charges from +2 to 0 were calculated, in a supercell of 48 atoms whose images lie 11.8 Å apart. There, at one mean-value k-point, away from Γ, VASP relaxed seven defect structures with PBEsol, and then, with r²SCAN+rVV10, the best at each charge that the defect held. A relaxation stops, often at its first step in the second functional, once it is predicted to gain under 4 meV more in the first or 8 meV in the second, and that gain is counted. One that runs out of steps may have up to 50 meV left. The size correction (after Kumagai and Oba) uses a static permittivity of 11.2 to 11.9 by axis, from our DFT code's perturbation theory with r²SCAN. That functional gives this crystal a direct gap of only 0.45 eV, so the permittivity is a rough one, from a coarse k-mesh that avoids the points of high symmetry.", "The remaining notes are on the crystal's structure and ground state.", "The ground state's two gaps alone don't show whether spin–orbit coupling has inverted the bands.", "r²SCAN+rVV10 puts Cu's and Ag's filled d levels too high, so such a compound's gap is typically 0.6 to 1.1 eV too narrow, and can close.", "With spin–orbit coupling a gap in r²SCAN+rVV10 is usually too narrow, unless the bands are inverted, so it needn't be nearer the real one than the gap without."], "caution": "Some of these results are doubtful; see the notes after them.", "structure": {"cell": {"a": 6.388, "c": 12.38}, "sites": [["Ag", "2a", 0, 0, 0], ["Ag", "2c", 0, 0.5, 0.25], ["Zn", "2b", 0, 0, 0.5], ["Sn", "2d", 0, 0.5, 0.75], ["Te", "8g", 0.241, 0.2419, 0.3806]], "relaxed_in": "r²SCAN+rVV10", "starting_structure": "a calculated one, made by putting other elements into a structure from the Materials Project or the Crystallography Open Database and relaxing it with the learned potential PET-OMat"}, "values": {"host_band_gap_eV": 0.88, "stable_charges": [0], "further_charges_may_be_stable": true, "transition_levels": []}, "ground_state": {"method": "r²SCAN+rVV10", "program": "our DFT code", "energy_above_hull_meV_per_atom": 18, "magnetic_order": "none"}, "notes_on_the_results": {"notes": ["VASP then ran HSE06 on one of the defect's structures and on the perfect cell, with the atoms held. Those are the states that were stable in r²SCAN or might become so, and the hybrid hasn't tested any other charge. The valence-band top is the perfect cell's highest level, moved by r²SCAN's step from its k-point to the true top, and the gap of 0.9 eV is HSE06's by our DFT code. These values leave out spin–orbit coupling, which narrows the ground state's gap by 0.18 eV.", "The defect is neutral at every Fermi level, with no level found in the gap. No positive state was found to be stable in the gap. No negative state was found to be stable in the gap.", "Counting from the valence-band top, the study from r²SCAN+rVV10's energies, in the same gap, has no level in the gap.", "At a charge of 0, its nearest Zn (at first 2.63 Å away) moves about 0.65 Å outwards, its 2 nearest Ag (at first 2.77 Å away) move about 0.6 Å outwards, and its nearest Sn (at first 2.78 Å away) moves about 0.65 Å inwards.", "No run was made at a negative charge, since the search stops where PBEsol shows no level of the defect's own for more electrons, so such a state isn't ruled out."]}, "run_times": {"this_property": ["Our DFT code, r²SCAN single point, 2 runs (8 atoms): 10 s (36 k-points) and 22 s (144 k-points) on 4 vCPUs.", "Our DFT code, r²SCAN single point with band energies, 2 runs (8 atoms, 5×5×5 k-mesh): 15 s (bands at 3 k-points) and 41 s (bands at 80 k-points) on 4 vCPUs.", "Our DFT code, HSE06 single point with band energies (8 atoms, 75 k-points, bands at 1 k-point): 80 s on 16 vCPUs (AMD EPYC).", "Our DFT code, HSE06 single point (8 atoms, 75 k-points): 65 s on 16 vCPUs (AMD EPYC).", "Our DFT code, r²SCAN single point with band energies (8 atoms, 75 k-points, bands at 4 k-points): 7 s on 4 vCPUs (Intel Xeon 6975P-C).", "Our DFT code, r²SCAN DFPT permittivity and Born charges with their ground state (8 atoms, 32 k-points): 1.8 min on 16 vCPUs (AMD EPYC).", "Our DFT code, r²SCAN DFPT Γ-point phonons with their ground state (8 atoms, 32 k-points): 62 min on 4 vCPUs (Intel Xeon Platinum 8488C).", "pydefect, finite-size charge corrections, 6 runs: 2 to 4 s each on 4 vCPUs (AMD EPYC), summing to 18 s.", "Its runs, timed or not, include those on the perfect crystal, and the semilocal search for the defect's structures."]}}